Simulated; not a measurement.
{"formula": "LaPd3Si", "space_group": "Imma", "property": "Bader charges", "method": {"name": "r²SCAN, with Bader's analysis of the density", "program": "our DFT code", "known_error": "In our tests on over 100 crystals, our DFT code's and VASP's mean charges of an element differed by 0.01 e in the median, and by about 0.3 e at most, in perchlorates, where our DFT code's match a calculation with all the electrons."}, "notes": ["Sites are numbered by element in the order of the structure's list, and are given only where an element's atoms differ by 0.05 e or more.", "A Bader charge is not an oxidation state: in a salt it's usually smaller, and in an alloy it also counts how the atoms share the space.", "Our own script averages the atoms' charges, and gives any maximum of the density on a bond between two like atoms of a non-metal or metalloid to those atoms.", "Electrons between the atoms, as in an electride, count as an atom's unless the density has a maximum there."], "caution": "The crystal's structure or ground state is in some doubt; see the notes after the results.", "values": {"mean_charges_e": {"La": 1.7, "Pd": -0.72, "Si": 0.45}, "charges_of_unlike_sites_e": {"Pd1": -0.65, "Pd2": -0.75}, "mean_basin_volumes_Å3": {"La": 21.8, "Pd": 20.7, "Si": 14.0}}, "structure": {"cell": {"a": 5.549, "b": 8.866, "c": 7.973}, "sites": [["La", "4e", 0, 0.25, 0.4655], ["Pd", "4e", 0, 0.25, 0.8755], ["Pd", "8g", 0.25, 0.5052, 0.25], ["Si", "4a", 0, 0, 0]], "relaxed_in": "r²SCAN", "starting_structure": "a calculated one from the Alexandria database"}, "ground_state": {"method": "r²SCAN", "program": "our DFT code", "energy_above_hull_meV_per_atom": 83, "magnetic_order": "none"}, "notes_on_the_results": {"notes": ["The remaining notes are on the crystal's structure and ground state.", "The crystal lies 83 meV per atom above another structure of this formula, one built by analogy with a form of LaPt₃Si, in space group P4mm."]}, "run_times": {"this_property": ["Our DFT code, r²SCAN single point with Bader charges (10 atoms, 500 k-points): 54 s on 4 vCPUs (Intel Xeon)."]}}